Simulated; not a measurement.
{"formula": "Cr2S3", "space_group": "P-1", "property": "magnetic ordering temperature, exchange couplings and magnons", "method": {"name": "r²SCAN linear response, with a classical Monte Carlo", "program": "The DFT code and UppASD 6.0.2"}, "notes": ["The spins are turned slightly, with all the electrons free to relax, and the energy is mapped on E = −Σ J e·e over pairs of unit vectors, so a positive J favours parallel spins.", "The magnons are from linear spin-wave theory without anisotropy.", "The Curie–Weiss temperature is much rougher than an ordering temperature, and can have the wrong sign where couplings compete.", "A coupling's neighbours are the number of such pairs that an atom of its first site has, on average.", "With the same couplings, quantum spins S would have mean-field and Curie–Weiss temperatures (S + 1)/S times as large as these classical ones.", "An element's sites are numbered as they come in the structure.", "The remaining notes are on the crystal's structure and ground state.", "r²SCAN can choose the wrong magnetic order, or give one to a crystal that really has none."], "caution": "The crystal's structure or ground state is in some doubt; see the notes after the results.", "structure": {"cell": {"a": 6.533, "b": 6.896, "c": 8.126, "alpha": 90.56, "beta": 104.48, "gamma": 105}, "sites": [["Cr", "2i", -0.0022, 0.2568, 0.4774], ["Cr", "2i", 0.3149, 0.0678, 0.8399], ["Cr", "2i", 0.3231, 0.5933, 0.8255], ["Cr", "2i", 0.3281, 0.826, 0.3243], ["S", "2i", 0.0532, 0.7605, 0.8155], ["S", "2i", 0.0582, 0.2689, 0.7872], ["S", "2i", 0.2722, 0.57, 0.5233], ["S", "2i", 0.2756, 0.0652, 0.527], ["S", "2i", 0.3976, 0.0941, 0.1414], ["S", "2i", 0.4114, 0.6093, 0.1334]], "relaxed_in": "r²SCAN", "starting_structure": "a guess, made by putting other elements into another crystal's structure, and relaxing or resizing it with learned potentials"}, "values": {"neel_temperature_K": 126, "mean_field_temperature_K": 231, "curie_weiss_temperature_K": -60, "model_keeps_the_order": true, "magnon_bandwidth_meV": 63, "fastest_magnon_speed_km_per_s": 9.1, "slowest_magnon_speed_km_per_s": 5.6, "mean_spins_with_what_they_induce_μB": {"Cr1": 2.72, "Cr2": 2.77, "Cr3": 2.83, "Cr4": 2.81}, "chief_couplings": [{"pair": "Cr2–Cr4", "distance_Å": 2.91, "neighbours": 1, "spins": "opposed", "J_meV": -22.2}, {"pair": "Cr1–Cr4", "distance_Å": 2.93, "neighbours": 1, "spins": "opposed", "J_meV": -14.6}, {"pair": "Cr1–Cr4", "distance_Å": 4.48, "neighbours": 1, "spins": "parallel", "J_meV": 5.6}, {"pair": "Cr1–Cr4", "distance_Å": 4.48, "neighbours": 1, "spins": "opposed", "J_meV": 3.3}, {"pair": "Cr1–Cr3", "distance_Å": 3.18, "neighbours": 1, "spins": "opposed", "J_meV": -29.7}, {"pair": "Cr1–Cr2", "distance_Å": 3.27, "neighbours": 1, "spins": "opposed", "J_meV": -10.6}, {"pair": "Cr1–Cr2", "distance_Å": 3.62, "neighbours": 1, "spins": "parallel", "J_meV": 7.3}, {"pair": "Cr2–Cr3", "distance_Å": 3.29, "neighbours": 1, "spins": "parallel", "J_meV": -6.7}, {"pair": "Cr2–Cr3", "distance_Å": 3.61, "neighbours": 1, "spins": "parallel", "J_meV": 6.2}, {"pair": "Cr1–Cr1", "distance_Å": 3.36, "neighbours": 1, "spins": "opposed", "J_meV": 4.2}, {"pair": "Cr3–Cr4", "distance_Å": 4.33, "neighbours": 1, "spins": "parallel", "J_meV": 6.1}]}, "measured": ["Measured on Cr2S3 (trigonal, R-3): Curie-Weiss temperature -585 K (Curie-Weiss fit above 300 K).", "Measured on Cr2S3 (rhombohedral, R-3): Curie-Weiss temperature -585 K (from paramagnetic range above 300 K).", "Measured on Cr2S3 (rhombohedral, R-3): Curie-Weiss temperature -610 K (fitted over 245-940 K).", "Measured on Cr2S3 (phase not stated): Néel temperature 122 K.", "Measured on Cr2S3 (hexagonal): Néel temperature 125 K.", "Measured on Cr2S3 (phase not stated): Néel temperature 120 K."], "ground_state": {"method": "r²SCAN", "program": "dft", "energy_above_hull_meV_per_atom": 16, "magnetic_order": "antiferromagnetic"}, "notes_on_the_results": {"notes": ["In this calculation it is an insulator.", "All of one atom's couplings add up to: Cr1 +79.7, Cr2 +52.3, Cr3 +35.8, Cr4 +59.8 meV. In such a sum each counts as positive where it favours this order. The model fades them out between 7 and 14 Å, and each sum is of the faded ones, though the chief couplings are given whole. In the model, parallel spins lie 36 meV per spin above this order, with the structure held.", "In the model this order is stable against every small turn, so no spiral, canting or other order lies lower.", "The response is on a k-mesh of 80 points, with a smearing of 0.05 eV.", "For Cr, Mn, Fe and Ni, r²SCAN's couplings are usually too strong (judging by Alaei et al., arXiv:2504.15764). Classical spins order too low, which partly hides that in the temperature.", "The remaining notes are on the crystal's structure and ground state.", "The crystal lies 16 meV per atom above another structure of this formula, a measured one (COD 9007441) in space group R-3.", "Against the structure on which the magnetic orders were first compared, the lowest one's relaxation strains the crystal by up to 1.4% and shifts atoms by up to 0.11 Å.", "Without a U, the gap in r²SCAN of a compound with moments on an open d shell can be several times too narrow."]}, "run_times": {"this_property": ["r²SCAN single point (20 atoms, 48 k-points, spin-polarised, light settings): 12 s on 16 vCPUs (AMD EPYC).", "r²SCAN single point with exchange couplings (20 atoms, 80 k-points, spin-polarised): 28 min on 16 vCPUs (Intel Xeon).", "UppASD, classical Heisenberg Monte Carlo temperature scan with the model's ground state and spin waves (8 spins and 1,079 couplings per cell, supercells of some thousands of spins): 3.6 min on 2 vCPUs (AMD EPYC).", "Together these used 7.5 vCPU-hours."]}}